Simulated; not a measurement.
{"formula": "CoFeP2O7", "space_group": "P1", "property": "orbital make-up of the electronic states", "method": {"name": "r²SCAN+U (U = 2.3 eV on Co and 2.5 eV on Fe), with Löwdin's projections of the states", "program": "our DFT code", "known_error": "In our tests on eleven compounds of Cr to Ni, VASP's U, which acts on other orbitals than our DFT code's, gave the d states 1 to 9 points more of the valence edge, in one made the lowest empty state another band's, and moved the d states' centre up by up to 0.4 eV and the anion's p down by up to 0.6 in the five where those were compared, while another choice of orbitals often changes a share by 10 to 60% of itself."}, "notes": ["Our DFT code projects the states on free atoms' orbitals, made orthogonal by Löwdin's method, and our own script averages over energy, so counts and shares are approximate.", "A shell's centre is the mean energy of the middle 80% of its filled states, over all its element's atoms, and its marks are the means around their 10% and 90% points. Its count includes its share of the bonds, so a formally empty shell has one too.", "What a shell has below the lowest energy that is counted, as in the 2s bands of N, O and F, is left out, so its count can be short.", "Energies are from the valence-band top, and states are counted down to −12 eV. A shell may have gaps between its marks, so its centre is a mean and needn't be a level. Weight in a distant band can pull a mark far out, and the centre too.", "The U lowers the filled states of the shell that it acts on and raises the empty ones, so these figures depend on its size.", "The shares of the highest filled and the lowest empty state are means over any states that are degenerate with them. Those within 0.3 eV can differ, since a flatter band nearby can outweigh that state.", "The rest of the states lies in shells that aren't named, such as most elements' outer s, or in no orbital, as between the atoms. Most metals' empty p shells aren't projected on, so their neighbours' counts and shares take in part of that weight.", "The remaining notes are on the crystal's structure and ground state.", "In our tests on oxides, the gap in r²SCAN with a U missed measured ones by 0.5 eV on average, and was about as often too wide as too narrow.", "r²SCAN+U can choose the wrong magnetic order, or give one to a crystal that really has none."], "caution": "The crystal's structure or ground state is in some doubt; see the notes after the results.", "structure": {"cell": {"a": 4.496, "b": 5.243, "c": 5.432, "alpha": 103.83, "beta": 97.75, "gamma": 98.6}, "sites": [["Co", "1a", 0, 0, 0], ["Fe", "1a", 0.0317, 0.369, 0.6108], ["P", "1a", 0.4172, 0.8991, 0.5319], ["P", "1a", 0.6012, 0.4642, 0.1043], ["O", "1a", 0.2368, 0.0551, 0.3836], ["O", "1a", 0.224, 0.7646, 0.6942], ["O", "1a", 0.2988, 0.3052, 0.9403], ["O", "1a", 0.5021, 0.6556, 0.3393], ["O", "1a", 0.7235, 0.065, 0.6831], ["O", "1a", 0.7804, 0.6278, 0.9597], ["O", "1a", 0.7908, 0.2941, 0.2272]], "relaxed_in": "r²SCAN+U (U = 2.3 eV on Co and 2.5 eV on Fe)", "starting_structure": "a calculated one from the Open Quantum Materials Database"}, "values": {"filled_shells": {"Co 3d": {"electrons_per_atom": 7.2, "centre_eV": -3.17, "lower_mark_eV": -6.1, "upper_mark_eV": -1.1}, "Fe 3d": {"electrons_per_atom": 6.2, "centre_eV": -3.25, "lower_mark_eV": -6.1, "upper_mark_eV": -0.3}, "P 3p": {"electrons_per_atom": 0.9, "centre_eV": -6.76, "lower_mark_eV": -8.6, "upper_mark_eV": -3.6}, "O 2p": {"electrons_per_atom": 4.9, "centre_eV": -4.59, "lower_mark_eV": -7.9, "upper_mark_eV": -2.0}}, "shares_within_0.3_eV_of_the_valence_band_top_percent": {"Fe 3d": 91, "O 2p": 7, "Co 3d": 1, "the rest": 1}, "shares_within_0.3_eV_of_the_conduction_band_bottom_percent": {"Co 3d": 94, "O 2p": 3, "Fe 3d": 1, "P 3p": 1, "the rest": 2}, "shares_of_the_highest_filled_state_percent": {"Fe 3d": 90, "O 2p": 8, "Co 3d": 1, "the rest": 1}, "shares_of_the_lowest_empty_state_percent": {"Co 3d": 93, "O 2p": 3, "Fe 3d": 2, "P 3p": 1, "the rest": 2}}, "ground_state": {"method": "r²SCAN+U", "program": "our DFT code", "energy_above_hull_meV_per_atom": 5, "magnetic_order": "antiferromagnetic"}, "notes_on_the_results": {"notes": ["The remaining notes are on the crystal's structure and ground state.", "The electrons with a U may settle in several states, and this is the lowest that a search found in this cell."]}, "run_times": {"this_property": ["Our DFT code, r²SCAN+U single point with density of states (22 atoms, 90 k-points, 858-point k-mesh for the density of states, spin-polarised): 2.7 min on 16 vCPUs (AMD EPYC)."]}}